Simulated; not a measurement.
{"formula": "FeCO3", "space_group": "R-3c", "property": "relaxed structure and ground state", "method": {"name": "r²SCAN+D3", "program": "dft", "in_general": "The crystal is relaxed with density functional theory in a plane-wave PAW code, using r²SCAN+D3, with spin. That is r²SCAN, a meta-GGA functional, with the D3(BJ) correction for dispersion forces. DFT starts from a learned potential's guess (PET-MAD or PET-OMat) where that lies near the starting structure, and from the starting structure too where the guess goes far. A few collinear magnetic orders are tried wherever a moment survives, and the relaxation keeps the starting symmetry unless such an order lowers it. All this is at 0 K, for perfectly ordered crystals, without zero-point energy, spin–orbit coupling or a Hubbard U. D3 adds an attraction between pairs of atoms, whose strength goes by their elements and their numbers of neighbours. It is used with Becke–Johnson damping and without its three-body term. D4 has one, but its pair terms differ too, since they depend on charges and have other fitted numbers. In the binding between layers, chains or molecules, that difference outweighed the triples in about half of 38 crystals that we compared. For some elements the pairs' strength can change abruptly with the number of neighbours, which put steps of up to 75 meV per atom in the energies of their measured crystals as we scaled the cells. Such steps turned up with Cr, Mn, Fe, Co, Ni, Ge, Mo, Tc, Ru, Pd, In, Sn, W, Re, Tl and Pb, though seldom with some of them."}, "notes": ["The dispersion term of r²SCAN+D3 can change abruptly with an atom's number of neighbours. As we scaled measured crystals' cells, this put steps of up to 43 meV per atom in the energies of some with Fe. We didn't check this crystal or its elements' references for such a step. One could make its cell and energy wrong."], "caution": "Some of these results are doubtful; see the notes after them.", "values": {"volume_Å3_per_atom": 9.55, "density_g_per_cm3": 4.03, "formation_energy_eV_per_atom": -1.467, "band_gap_eV": 1.01, "least_direct_gap_eV": 1.04, "magnetic_order": "antiferromagnetic", "net_spin_moment_μB_per_formula_unit": 0.0, "largest_atomic_spin_moment_μB": 3.42}, "structure": {"cell": {"a": 4.67, "c": 15.171}, "sites": [["Fe", "6b", 0, 0, 0], ["C", "6a", 0, 0, 0.25], ["O", "18e", 0.2753, 0, 0.25]], "relaxed_in": "r²SCAN+D3", "starting_structure": "a measured one from the Crystallography Open Database", "before_relaxation": {"space_group": "R-3c", "cell": {"a": 4.687, "c": 15.383}, "sites": [["Fe", "6b", 0, 0, 0], ["C", "6a", 0, 0, 0.25], ["O", "18e", 0.2743, 0, 0.25]]}}, "measured": ["Measured at an unlisted temperature: a = 4.687 Å and c = 15.383 Å (Elliot, Acta Crystallographica B, 2010; COD 2104746). The relaxed volume is 2.1% smaller. In the measured cell, the relaxed fractional coordinates put every atom within 0.01 Å of its measured place."], "notes_on_the_results": {"notes": ["Relaxed FeCO₃: space group R-3c, 10 atoms in the primitive cell, 9.55 Å³ per atom, 4.03 g/cm³", "Neighbours: Fe has 6 O at 2.13 Å [FeO₆ octahedron]. C has 3 O at 1.29 Å. O has 1 C at 1.29 Å and 2 Fe at 2.13 Å. The shortest Fe–Fe distance is 3.70 Å.", "Formation energy: −1.467 eV per atom, from ferromagnetic bcc Fe (space group Im-3m), graphite (space group P6_3/mmc) and O₂ molecules.", "D3's coefficients for Fe aren't steady in this crystal. As its lengths go from 85% to 102%, their change moves D3's energy by 28 meV per atom, by the program s-dftd3. In our tests of HSE06+D3, crystals in which it moved by over 8 meV per atom typically came out 2% larger in volume than in r²SCAN+rVV10, and others 3% smaller. So this cell and its energy may be false.", "Magnetism: antiferromagnetic, with no net moment. Spins are opposed in all of the Fe–Fe pairs at 3.70 Å and in none at 4.67 Å. The spins form alternating (001) layers, 2.5 Å apart. The moments within atomic spheres, whose radii are about 0.4 of each atom's shortest bond and so grow with it, are Fe ±3.42 μB.", "This is the lowest state found from 20 collinear starts. On one structure close to the final one, rougher runs with fewer k-points give the states these energies in meV per Fe, by the share of Fe–Fe pairs that are opposed: this order (all at 3.67 Å, all at 3.75 Å and none at 4.69 Å), −10.3; none at 3.67 Å, all at 3.75 Å and all at 4.69 Å, −9.5; half at 3.67 Å, half at 3.75 Å and all at 4.69 Å, −7.5; all at 3.67 Å, none at 3.75 Å and all at 4.69 Å, −6.2; parallel, 0. With each relaxed and with the full k-points, this state lies 10.4 meV per Fe below parallel spins. The list leaves out further states, from −5.3 up.", "The starting symmetry leaves electrons in a partly filled degenerate level, so strains that split it were tried too, and led to this state.", "Parallel spins gain 224 meV per Fe on leaving the crystal's symmetry, under which the electrons share a degenerate level's orbitals equally. That comes from filling some of those orbitals rather than others, together with the distortion, and mostly from the filling if the atoms hardly move. The comparison of the orders allows for it.", "That distortion strains the crystal by up to 1.5% and shifts atoms by up to 0.04 Å, which is averaged out in the structure above. Before that averaging, Fe has 6 O (2 at 2.08 and 4 at 2.15 Å).", "Band gap (r²SCAN+D3): 1.01 eV, indirect, from Γ to the zone-boundary point k = (0, 0, 1.5). The least direct gap is 1.04 eV, at the zone-boundary point k = (0, 0, 1.5). Here k is in the reciprocal axes of the conventional cell."], "on_the_method": {"caveats": ["D3's coefficients for Fe aren't steady in this crystal. As its lengths go from 85% to 102%, their change moves D3's energy by 28 meV per atom, by the program s-dftd3. In our tests of HSE06+D3, crystals in which it moved by over 8 meV per atom typically came out 2% larger in volume than in r²SCAN+rVV10, and others 3% smaller. So this cell and its energy may be false.", "D3's coefficients change steeply with this crystal's size, which may have given it a false cell, energy, modulus or magnetic order."]}}, "run_times": {"this_calculation": ["r²SCAN+D3 single point, 14 runs: from 3 s (10 atoms, 200 k-points, light settings) to 81 s (10 atoms, 162 k-points, spin-polarised, light settings) on 4 vCPUs (AMD EPYC), summing to 4.8 min.", "r²SCAN+D3 single point, 18 runs (spin-polarised): from 9 s (20 atoms, 100 k-points, light settings) to 13 min (20 atoms, 224 k-points) on 16 vCPUs, summing to 21 min.", "r²SCAN+D3 relaxation, 8 runs (spin-polarised): from 16 s (10 atoms, 432 k-points, 5 steps) to 8.3 min (20 atoms, 54 k-points, 14 steps) on 16 vCPUs, summing to 22 min.", "r²SCAN+D3 relaxation, with its SCF unconverged, 2 runs (20 atoms, spin-polarised): 51 s (54 k-points) and 79 s (98 k-points, 2 steps) on 16 vCPUs.", "r²SCAN+D3 single point with band energies, 3 runs (10 atoms, 432 k-points, spin-polarised): from 33 s (bands at 38 k-points) to 38 s (bands at 342 k-points) on 16 vCPUs (AMD EPYC), summing to 1.7 min.", "s-dftd3, D3 dispersion energies at several volumes (10 atoms): 1 s on 4 vCPUs (Intel Xeon).", "Together these used 13 vCPU-hours."]}}